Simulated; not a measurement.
{"formula": "LiCl", "space_group": "Fm-3m", "property": "the electronic permittivity and Born charges in a chosen functional, on the same structure", "method": {"name": "the electrons' response, starting from the crystal as relaxed in r²SCAN", "program": "our DFT code", "settings": {"functional": "r2scan"}, "run_in": "r²SCAN", "as_run": ["Our DFT code calculated the response to a field by perturbation theory in r²SCAN, on the structure from r²SCAN."], "by_quantity": ["birefringence: r²SCAN, on the structure from r²SCAN, of the electrons alone, at long wavelengths; in size", "electronic permittivity: r²SCAN, on the structure from r²SCAN", "refractive index: r²SCAN, on the structure from r²SCAN, of the electrons alone, at long wavelengths"], "in_general": "Perturbation theory in the chosen functional, with no U, gives the electrons' response to a uniform field, with local fields and exchange and correlation. The structure and magnetic order stay the ground state's, so a difference between functionals is the electrons' alone. Against about 20 crystals' measurements, the mean permittivity in PBEsol was typically 10% high, in r²SCAN 4% high and in HSE06 2% off, more at narrow gaps. Our DFT code, or in a repeat VASP, gives the permittivity and the Born charges, and our own scripts impose the crystal's symmetry and the charges' sum rule, and take square roots for the indices."}, "notes": ["Our DFT code calculated the response to a field by perturbation theory in r²SCAN, on the structure from r²SCAN."], "structure": {"cell": {"a": 5.113}, "sites": [["Li", "4a", 0, 0, 0], ["Cl", "4b", 0.5, 0.5, 0.5]], "relaxed_in": "r²SCAN", "starting_structure": "a measured one from the Crystallography Open Database"}, "values": {"electronic_permittivity_in_r²SCAN": 2.83, "refractive_index_in_r²SCAN": 1.681, "birefringence_in_r²SCAN": 0}, "notes_on_the_results": {"notes": ["Electronic permittivity ε∞, with the ions held: 2.83. Well below the gap and above the vibrations, the mean gives a refractive index of 1.681.", "Born charges in e, as means over directions: Li +1.17, Cl −1.17."]}, "run_times": {"this_calculation": ["Our DFT code, r²SCAN single point (2 atoms, 7×7×7 k-mesh): 2 s on 4 vCPUs (Intel Xeon).", "Our DFT code, r²SCAN DFPT permittivity and Born charges with their ground state (2 atoms, 7×7×7 k-mesh): 2 s on 4 vCPUs (Intel Xeon).", "Together these used 16 vCPU-seconds."]}}